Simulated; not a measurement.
{"material": "amorphous Hf₈₃Al₁₇ oxide", "family": "amorphous high-κ oxides", "design": {"base": "Hf", "second": "Al", "second_percent": 17, "third": null, "third_percent": 0, "fourth": null, "fourth_percent": 0, "nitrogen": 0}, "nominal_atomic_percent": {"Al": 5.83, "Hf": 28.47, "O": 65.69}, "method": "One cell of this glass, which learned potentials quenched from the melt and DFT then relaxed. One cell's values scatter about the glass's. Springs kept the hot anions from pairing. So fast a quench leaves more disorder than a real glass has, and the composition may really crystallise or unmix. VASP then calculated the cells in r²SCAN+rVV10 at one k-point, without spin. A learned potential proposes how the ions follow a strain or a field, and directions in which it slides are pinned. That can leave one cell's modulus a fifth too high. The moduli are Voigt's averages, an upper bound. Neighbours are counted within 1.32 times the cation's usual distance to its three nearest anions, and their means are over the cations. The mean bond length averages each kind of bond's median. The formation energy is from the elements' crystals and molecules, with no correction. The electrons' responses are plain r²SCAN's. The spectrum is of independent electrons on a finer mesh, with the empty bands raised by HSE06's shift. Tauc's line is fitted where α is 30,000 to 200,000 per cm, and no gap is given where it ends well below the cells' lowest transitions. The index is at 633 nm, from ε∞ in a finite field, with that spectrum's dispersion.", "check_against_measurements": {"summary": "Against measurements on dense films and bulk glasses of oxides and oxynitrides, this method's mean error, and its root-mean-square error in a change, were: density 1% low and 5% (45 cases); Young's modulus 18% low and 21% (29 cases); index 1% high and 3% (34 cases); dielectric constant κ 3% low and 37% (76 cases); Tauc gap 13% low and 23% (31 cases, and 1 with no value). Over amorphous materials of all sorts, they were 1% high and 2% for 50 bond lengths, and 1% high and 13% for 53 coordination numbers. No formation energy or thermal conductivity was compared.", "properties": {"density": {"bar": "met", "least_change_taken_as_resolved": "12%"}, "Young's modulus": {"bar": "missed, with an error in a change of 21% (23% among films), against a bar of 11% and 64% for predicting no change", "least_change_taken_as_resolved": "26%"}, "refractive index": {"bar": "missed, with an error in a change of 4.1% among films, against a bar of 3.5% and 19% for predicting no change", "least_change_taken_as_resolved": "7%"}, "dielectric constant κ": {"bar": "missed, with an error in a change of 37% (45% among films), against a bar of 15% and 90% for predicting no change", "least_change_taken_as_resolved": "57%"}, "Tauc gap": {"bar": "missed, with an error in a change of 23%, against a bar of 9% and 39% for predicting no change", "least_change_taken_as_resolved": "26%"}, "mean bond length": {"bar": "missed, with an error in a change of 2.7% among films, against a bar of 2% and 22% for predicting no change", "least_change_taken_as_resolved": "4%"}, "mean coordination number": {"bar": "missed, with an error in a change of 13% (15% among films), against a bar of 10% and 69% for predicting no change", "least_change_taken_as_resolved": "17%"}}}, "atoms_in_the_cell": {"Al": 6, "Hf": 29, "O": 67}, "density_g_per_cm3": 8.561, "youngs_modulus_gpa": 171.993, "mean_coordination": 6.057, "mean_bond_length_angstrom": 2.059, "formation_energy_ev_per_atom": -3.653, "static_dielectric_constant": 17.41, "refractive_index": 2.037, "tauc_gap_ev": 5.642, "bulk_modulus_gpa": 148.135, "shear_modulus_gpa": 65.822, "electronic_dielectric_constant": 4.034, "hse06_gap_between_levels_at_gamma_ev": 5.519, "failures": [], "structure_from_the_learned_potential": {"cubic_cell_side_angstrom": 10.793, "positions_angstrom": {"Al": [[5.967, 2.182, 9.339], [6.693, 8.465, 10.031], [9.766, 7.963, 0.034], [8.914, 2.17, 10.358], [8.445, 10.186, 9.283], [4.089, 8.026, 6.967]], "Hf": [[8.002, 5.244, 1.217], [0.85, 10.496, 7.525], [8.441, 5.602, 5.914], [0.622, 7.244, 6.747], [8.84, 2.462, 3.837], [7.097, 9.056, 5.169], [5.926, 2.913, 6.364], [3.177, 5.473, 5.715], [0.433, 4.627, 3.961], [6.153, 1.976, 1.783], [8.93, 1.427, 6.951], [5.549, 10.651, 7.589], [5.891, 5.084, 3.485], [9.575, 7.268, 3.202], [4.592, 6.697, 0.42], [2.948, 1.697, 10.089], [2.208, 2.421, 6.442], [8.047, 10.119, 2.103], [9.196, 4.915, 9.132], [4.849, 9.587, 1.928], [0.356, 0.196, 0.625], [3.645, 0.15, 4.681], [0.412, 3.81, 0.934], [5.879, 5.47, 8.554], [3.139, 2.489, 2.411], [2.371, 4.928, 9.297], [2.425, 8.857, 9.827], [10.744, 10.122, 4.185], [2.534, 7.947, 3.66]], "O": [[2.688, 7.771, 5.876], [1.445, 4.041, 5.61], [7.669, 4.944, 7.629], [9.631, 10.671, 8.137], [2.644, 1.895, 4.32], [4.463, 2.18, 0.6], [3.577, 7.618, 1.927], [3.816, 9.142, 8.313], [4.585, 1.079, 9.0], [4.612, 6.322, 7.101], [4.523, 0.749, 2.842], [2.023, 1.136, 1.257], [4.416, 6.12, 4.236], [2.554, 2.964, 8.416], [2.543, 0.329, 6.534], [0.549, 8.251, 3.137], [10.183, 6.546, 5.04], [3.992, 3.645, 6.024], [5.89, 5.564, 1.473], [7.612, 1.096, 3.007], [0.183, 9.225, 6.026], [1.851, 4.024, 2.541], [4.364, 5.076, 9.919], [5.489, 3.509, 8.261], [7.717, 2.326, 5.619], [8.937, 0.293, 10.731], [8.927, 8.323, 1.543], [9.463, 4.095, 4.92], [0.43, 8.978, 0.055], [4.934, 3.341, 2.979], [7.533, 10.448, 6.482], [9.151, 3.805, 0.337], [6.385, 10.774, 1.114], [10.119, 10.791, 2.315], [9.783, 0.974, 4.96], [10.713, 2.038, 10.784], [2.682, 6.902, 10.186], [6.582, 9.307, 3.226], [5.258, 9.132, 6.207], [1.929, 10.064, 4.009], [9.083, 2.801, 8.654], [9.389, 6.293, 10.707], [5.05, 1.108, 5.962], [1.956, 5.827, 7.477], [6.898, 1.518, 7.938], [7.287, 5.193, 10.06], [6.679, 9.981, 9.14], [5.986, 8.233, 0.811], [1.027, 8.509, 8.265], [10.275, 5.555, 2.259], [7.49, 3.592, 2.463], [0.34, 1.645, 7.012], [4.172, 9.176, 3.834], [2.305, 3.503, 0.124], [8.921, 9.116, 4.056], [7.789, 6.161, 3.199], [8.477, 8.497, 9.739], [1.826, 6.116, 4.247], [1.627, 0.145, 9.468], [9.893, 6.119, 7.557], [5.617, 7.296, 9.382], [10.431, 2.971, 2.758], [3.549, 9.809, 0.356], [0.439, 4.799, 9.829], [7.078, 2.278, 10.69], [7.506, 7.32, 5.867], [6.616, 4.58, 5.297]]}}, "structure_relaxed_by_dft": {"cubic_cell_side_angstrom": 10.753, "positions_angstrom": {"Al": [[5.805, 2.137, 9.447], [6.652, 8.432, 9.974], [9.735, 7.909, 0.014], [8.91, 2.153, 10.309], [8.429, 10.119, 9.221], [4.129, 7.971, 6.994]], "Hf": [[8.017, 5.25, 1.23], [0.848, 10.393, 7.458], [8.357, 5.563, 5.883], [0.663, 7.157, 6.618], [8.8, 2.446, 3.824], [7.069, 9.051, 5.155], [5.916, 2.891, 6.425], [3.207, 5.428, 5.747], [0.388, 4.659, 4.007], [6.138, 1.986, 1.739], [8.895, 1.411, 6.915], [5.519, 10.612, 7.556], [5.861, 5.072, 3.459], [9.501, 7.278, 3.216], [4.572, 6.697, 0.446], [2.9, 1.674, 10.011], [2.165, 2.403, 6.44], [8.009, 10.075, 2.056], [9.191, 4.872, 9.072], [4.818, 9.571, 1.921], [0.372, 0.193, 0.597], [3.629, 0.24, 4.603], [0.392, 3.846, 0.967], [5.872, 5.413, 8.58], [3.068, 2.571, 2.347], [2.378, 4.911, 9.297], [2.39, 8.794, 9.775], [10.717, 10.094, 4.134], [2.56, 7.94, 3.712]], "O": [[2.756, 7.784, 5.899], [1.427, 4.019, 5.607], [7.612, 4.844, 7.597], [9.61, 10.582, 8.066], [2.587, 1.957, 4.243], [4.599, 2.19, 0.32], [3.571, 7.621, 1.97], [3.796, 9.098, 8.302], [4.468, 1.023, 8.86], [4.635, 6.257, 7.086], [4.489, 0.813, 2.738], [2.061, 1.122, 1.222], [4.32, 6.08, 4.177], [2.49, 2.959, 8.416], [2.53, 0.327, 6.45], [0.551, 8.188, 3.153], [10.081, 6.482, 5.004], [3.972, 3.584, 6.049], [5.918, 5.612, 1.479], [7.59, 1.098, 2.945], [0.206, 9.143, 5.943], [1.827, 4.152, 2.58], [4.353, 5.065, 9.952], [5.405, 3.479, 8.322], [7.675, 2.317, 5.598], [8.946, 0.272, 10.661], [8.865, 8.254, 1.511], [9.416, 4.052, 4.939], [0.418, 8.936, 0.037], [4.872, 3.378, 2.826], [7.544, 10.451, 6.438], [9.119, 3.783, 0.349], [6.352, 10.738, 1.073], [10.086, 10.749, 2.279], [9.753, 0.964, 4.929], [10.709, 2.05, 0.005], [2.642, 6.856, 10.206], [6.561, 9.278, 3.195], [5.312, 9.039, 6.244], [1.943, 10.037, 3.925], [9.091, 2.772, 8.613], [9.438, 6.236, 10.651], [5.061, 1.094, 5.892], [1.995, 5.789, 7.484], [6.824, 1.536, 7.949], [7.307, 5.243, 10.034], [6.664, 9.95, 9.094], [5.959, 8.232, 0.805], [1.037, 8.424, 8.186], [10.158, 5.539, 2.261], [7.449, 3.602, 2.484], [0.337, 1.61, 6.978], [4.194, 9.198, 3.867], [2.339, 3.477, 0.241], [8.885, 9.115, 4.015], [7.735, 6.142, 3.273], [8.436, 8.432, 9.685], [1.701, 6.203, 4.504], [1.597, 0.114, 9.404], [9.878, 6.033, 7.49], [5.558, 7.267, 9.351], [10.417, 2.964, 2.775], [3.512, 9.75, 0.349], [0.461, 4.725, 9.792], [7.111, 2.256, 10.649], [7.53, 7.334, 5.887], [6.534, 4.556, 5.285]]}}, "run_times": ["melt and quench on the learned potential PET-MAD-S 1.6, 4 runs (99 to 102 atoms): 5,685 to 7,754 s each on 4 vCPUs (AMD EPYC).", "r²SCAN+rVV10 relaxation in VASP, 6 runs (99 to 102 atoms): 296 to 862 s each on 16 vCPUs (AMD EPYC, Intel Xeon).", "r²SCAN response to a field in VASP, 4 runs (99 to 102 atoms): 905 to 1,608 s each on 16 vCPUs (AMD EPYC, Intel Xeon).", "r²SCAN+rVV10 force constants in VASP, 4 runs (99 to 102 atoms): 499 to 977 s each on 16 vCPUs (AMD EPYC).", "r²SCAN+rVV10 elastic constants in VASP, 6 runs (99 to 102 atoms): 749 to 1,964 s each on 16 vCPUs (AMD EPYC, Intel Xeon).", "HSE06 levels in VASP, 4 runs (99 to 102 atoms): 165 to 291 s each on 16 vCPUs (AMD EPYC, Intel Xeon).", "r²SCAN optical spectrum in VASP, 4 runs (99 to 102 atoms): 588 to 995 s each on 16 vCPUs (AMD EPYC, Intel Xeon).", "melt and quench on the learned potential PET-MAD-S 1.6 (with VASP's single points, to correct its pressure), 2 runs (102 atoms): 5,303 to 6,461 s each on 4 vCPUs (Intel Xeon)."]}